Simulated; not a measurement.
{"formula": "SrNiAl3", "space_group": "Pnma", "property": "plasma frequency and Fermi velocity", "method": {"name": "r²SCAN", "program": "The DFT code and BoltzTraP2 26.3.1", "known_error": "In our tests on 28 metals, its plasma frequencies missed the measured ones by 13% in the median and were mostly too high, most of all in the magnets Fe and FeSn, at 1.7 and 2.6 times the measured."}, "notes": ["BoltzTraP2 interpolated the bands from 4624 irreducible k-points. The sums over the Fermi surface are at 300 K, without spin–orbit coupling. The plasma frequency is Drude's, unscreened. All electrons are taken to have one mean free path λ, which isn't calculated. Correlations that make electrons heavier are left out."], "values": {"plasma_frequency_eV": 3.4, "rms_fermi_velocity_1e5_m_per_s": 4.71, "resistivity_times_mean_free_path_1e-16_ohm_m2": 21.6, "lowest_plasma_frequency_eV": 2.79, "highest_plasma_frequency_eV": 4.34, "resistivity_times_mean_free_path_along_best_axis_1e-16_ohm_m2": 14.2, "resistivity_times_mean_free_path_along_worst_axis_1e-16_ohm_m2": 30.6}, "structure": {"cell": {"a": 8.281, "b": 4.129, "c": 11.13}, "sites": [["Sr", "4c", 0.1774, 0.25, 0.0058], ["Ni", "4c", 0.1092, 0.25, 0.3574], ["Al", "4c", 0.0504, 0.25, 0.5813], ["Al", "4c", 0.3568, 0.25, 0.731], ["Al", "4c", 0.3798, 0.25, 0.2679]], "relaxed_in": "r²SCAN", "starting_structure": "a calculated one from the Alexandria database"}, "ground_state": {"method": "r²SCAN", "program": "dft", "energy_above_hull_meV_per_atom": 64, "magnetic_order": "none"}, "notes_on_the_results": {"notes": ["The plasma frequency is 4.34 eV along b, 2.86 along a and 2.79 along c, with a root mean square of 3.40. On their own k-mesh, these sums have 0.38 states per eV and atom at the Fermi level.", "The resistivity times λ is 14.2 × 10⁻¹⁶ Ω m² along b, 27.8 along c and 30.6 along a, with a harmonic mean of 21.6."]}, "run_times": {"this_property": ["r²SCAN single point with band energies, 16 runs (20 atoms, 120 k-points): from 8 s (bands at 46 k-points) to 52 s (bands at 925 k-points) on 16 vCPUs (AMD EPYC), summing to 8.8 min.", "BoltzTraP2, band interpolation and Boltzmann transport, 5 runs (20 atoms, 12 bands): from 5 s (685 irreducible k-points) to 31 s (1,686 irreducible k-points) on 4 vCPUs (AMD EPYC), summing to 56 s.", "BoltzTraP2, band interpolation and Boltzmann transport (20 atoms, 12 bands, 4,624 irreducible k-points): 1.8 min on 32 vCPUs (AMD EPYC).", "Together these used 3.4 vCPU-hours."]}}